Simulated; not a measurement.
{"material": "amorphous Ge₂₅Si₆Te₄₁Se₂₈", "nominal_atomic_percent": {"Ge": 25.0, "Se": 28.0, "Si": 6.0, "Te": 41.0}, "how_its_cells_were_made": "A learned potential (a NEP) cooled 6 melts of about 100 atoms (starting temperature 1200 K) at 0.7 K/ps, under 0.3 GPa, and another, PET-MAD, annealed them. VASP, in r²SCAN+rVV10 without spin, then relaxed each glass's atoms and volume at 0 K. The melts were cooled under a load, which was chosen to bring six trial glasses near their measured densities. So fast a quench leaves more disorder than a real glass has, and the composition may really crystallise or unmix.", "cells": 6, "density": {"method": "The volume that VASP's r²SCAN+rVV10 gave after the learned potential's quench.", "known_error": "It was about 4% under the measured density in 32 chalcogenide glasses and films.", "g_per_cm3": 4.8}, "thermal_conductivity": {"method": "Calculated by the harmonic theory of Allen and Feldman, in r²SCAN+rVV10 without spin, by our plane-wave PAW DFT code. That relaxed each cell's atoms again at its volume, to 0.003 eV/Å, and found its force constants by perturbation theory, at 300 eV and Γ. They were interpolated to 4×4×4 wavevectors, with the long-ranged forces of the Born charges. Those forces are left out in cells 1 and 6, and the levels there are smeared by 0.05 eV. A mode's diffusivity sums its couplings to the others by the heat flux, and we gave that sum's delta function a Gaussian's standard deviation of 0.34 to 0.35 meV, which is four spacings of the lower half of the modes. The modes have Bose–Einstein statistics, and the structure is frozen at every temperature. Anharmonicity, the long free paths of sound waves, any electrons' heat and a film's interfaces are left out.", "known_error": "It usually reads low, and it failed its check on changes. For about 35 chalcogenide glasses and films at room temperature, it gave a median of about 0.75 of the measured value, and 0.6 to 1.15 for eight in ten. Most bulk selenides read about 0.7, as did Ge₂Sb₂Te₅, the best-measured film, while one laboratory's films and two Te-rich glasses mostly read high. It followed the changes among bulk Ge–Ga–Se glasses, but among like tellurides it did worse than assuming none. Other temperatures are unchecked, and many such glasses soften or crystallise below 600 K.", "numerical_tests": "In tests on about ten chalcogenide cells, another k-point moved the value at 300 K by up to 4%, and the recommended 500 eV by about 1% at most. Leaving out the Born charges' forces lowered it by 2 to 6%. VASP's force constants, with our own sum, gave 7% more in one cell. Twice the atoms moved GeSe₂'s by −1 ± 3%.", "at_300_k_w_per_m_k": 0.126, "its_standard_error_over_the_cells": 0.002, "by_cell_at_300_k_w_per_m_k": {"1": 0.126, "2": 0.131, "3": 0.122, "4": 0.124, "5": 0.124, "6": 0.131}, "thermal_diffusivity_at_300_k_mm2_per_s": 0.105, "by_temperature_w_per_m_k": {"100 K": 0.118, "150 K": 0.123, "200 K": 0.125, "250 K": 0.126, "300 K": 0.126, "400 K": 0.127, "500 K": 0.127, "600 K": 0.127}, "notes_on_the_results": {"cautions": ["Cell 1: Its response to a field was very uneven, or off by over 10% by the program's estimate, so it was run again without the field."]}}, "minimum_thermal_conductivity": {"method": "Cahill and Pohl's formula, for comparison, with the speeds of sound from Voigt's averages of VASP's r²SCAN+rVV10 elastic constants. For those a learned potential proposed how the ions follow a strain.", "known_error": "It reads high. For about 35 chalcogenides, the value at 300 K was a median 1.3 times the measured one, and 1.1 to 2.1 for eight in ten. Such cells' Young's moduli average about 14% under the measured ones, so the speeds are probably a little low.", "longitudinal_and_transverse_speeds_km_per_s": [2.28, 1.28], "at_300_k_w_per_m_k": 0.26, "at_high_temperature_w_per_m_k": 0.26}, "thermodynamics": {"method": "Our harmonic sums over the same r²SCAN+rVV10 modes of our DFT code, at constant volume.", "known_error": "They weren't checked against measurements. They leave out anharmonicity, expansion, the glass transition and the configurational entropy.", "heat_capacity_j_per_g_k": {"100 K": 0.191, "150 K": 0.222, "200 K": 0.237, "250 K": 0.246, "300 K": 0.251, "400 K": 0.257, "500 K": 0.259, "600 K": 0.261}, "vibrational_entropy_at_300_k_j_per_k_and_mole_of_atoms": 43.1, "zero_point_energy_mev_per_atom": 25.5}, "vibrations": {"method": "Our sums over the same harmonic r²SCAN+rVV10 modes and Allen–Feldman diffusivities of our DFT code, with the cells pooled. A participation ratio is 1 where all atoms share a mode's energy equally.", "known_error": "They weren't checked against measurements. In four cells of various glasses, VASP's wavenumbers agreed within about 5 cm⁻¹ (root mean square). So small a cell describes the lowest band poorly, and overstates a localised mode's participation ratio.", "columns": ["per cent of the modes", "their mean diffusivity in mm²/s", "per cent of the conductivity at 300 K", "their mean participation ratio at Γ", "per cent of the infrared intensity at Γ, by the Born charges of cells 2, 3, 4 and 5"], "by_wavenumber_per_cm": {"0 to 50": [18.4, 0.275, 50.9, 0.41, 3.4], "50 to 100": [30.2, 0.132, 39.6, 0.41, 9.7], "100 to 150": [13.7, 0.038, 5.2, 0.21, 10.5], "150 to 200": [12.4, 0.016, 1.9, 0.11, 11.3], "200 to 250": [12.1, 0.015, 1.7, 0.08, 21.0], "250 to 300": [6.9, 0.01, 0.6, 0.06, 12.7], "300 to 350": [1.0, 0.003, 0.0, 0.03, 3.8], "350 to 400": [2.1, 0.004, 0.1, 0.02, 9.4], "400 to 450": [2.4, 0.007, 0.1, 0.02, 14.9], "450 to 500": [0.7, 0.002, 0.0, 0.02, 3.4]}}, "dielectric_response": {"method": "Perturbation theory in r²SCAN+rVV10 by our DFT code, on one shifted k-point, with the ions' part from the harmonic modes at Γ. One soft mode can dominate that part in a cell, so these are medians over cells 2, 3, 4 and 5.", "known_error": "These weren't checked against measurements, and defect levels in a quenched cell's gap can inflate them. In 99 chalcogenide cells the electronic constant was a median 6% above that of a method in VASP, and the static one 9%. In cells 2, 3, 4 and 5, the program warned that the k-points may be too few for this response.", "electronic_dielectric_constant": 10.6, "static_dielectric_constant": 16.0, "mean_born_charges_e": {"Ge": 2.17, "Se": -1.61, "Si": 2.4, "Te": -0.58}}, "run_times": ["r²SCAN+rVV10 relaxation, perturbation theory with a field and Allen–Feldman sums in our DFT code, 5 runs (100 atoms): 1,170 to 2,857 s each on 16 vCPUs (AMD EPYC).", "r²SCAN+rVV10 relaxation, perturbation theory and Allen–Feldman sums in our DFT code, 2 runs (100 atoms): 951 to 1,174 s each on 16 vCPUs (AMD EPYC)."]}